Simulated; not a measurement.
{"formula": "CrPa8S17", "space_group": "C2/m", "property": "magnetic ground state among collinear orders", "method": {"name": "r²SCAN", "program": "dft", "known_error": "On compounds of Ce, Yb and the actinides in our tests, it told rightly whether a magnet has a net moment or is an antiferromagnet in 29 of 41, and gave moments to 30 of 43 that have no magnetic order. Its competing phases and elements may have used any of our builds. Put on one zero, their energies agreed within 0.13 meV per atom in nine of ten, but about one magnetic run in fifty ended in another state."}, "notes": ["The moments are spins alone, and a site's is that within a sphere whose radius is about 0.4 of its atom's shortest bond.", "A label such as Pa1 counts that element's sites, in the structure's order.", "The values with spin–orbit coupling rest on a further run, with no atom moved and the spins started along c. All the others leave it out.", "The polarisation is averaged over about 0.1 eV.", "Few compounds of Pa have been made, so a missing competing phase is likelier than usual.", "A partly filled 5f shell has several states in r²SCAN, and a calculation can end in one that is up to 0.1 eV per atom above the lowest, with another gap and another ranking of the magnetic orders.", "The moments on protactinium are the spins alone, without the orbital moment, which opposes the spin and is usually as large or larger. The real moments on protactinium, and their order, may be quite different, or they may vanish.", "Without a U, r²SCAN can turn an insulating sulfide or selenide with moments into a metal, as r²SCAN did GaV₄S₈ in our tests, though most such metals had no gap in HSE06 either.", "r²SCAN can give a metal moments that are too large, or that the real one lacks, and can choose the wrong order."], "caution": "Some of these results are doubtful; see the notes after them.", "structure": {"cell": {"a": 13.341, "b": 8.471, "c": 10.463, "beta": 101.43}, "sites": [["Cr", "2a", 0, 0, 0], ["Pa", "4i", 0.2036, 0, 0.4578], ["Pa", "4i", 0.3173, 0, 0.9824], ["Pa", "8j", 0.0625, 0.2432, 0.7025], ["S", "2c", 0, 0, 0.5], ["S", "4i", 0.0554, 0, 0.2275], ["S", "4i", 0.2148, 0, 0.7233], ["S", "4i", 0.2993, 0, 0.2447], ["S", "4i", 0.4829, 0, 0.8325], ["S", "8j", 0.127, 0.3049, 0.4639], ["S", "8j", 0.1326, 0.1898, 0.9701]], "relaxed_in": "r²SCAN", "starting_structure": "a guess, made by putting other elements into another crystal's structure, and relaxing or resizing it with learned potentials"}, "values": {"magnetic_order": "ferromagnetic", "kind_of_order_is_decided_in_this_method": true, "net_moment_μB_per_formula_unit": 12.0, "magnetisation_T": 0.24, "site_moments_μB": {"Cr": 2.94, "Pa1": 0.81, "Pa2": 0.86, "Pa3": 0.95, "S1": -0.03, "S2": -0.04, "S5": -0.05, "S7": -0.05}, "spin_polarisation_at_fermi_level_percent": 100, "whole_band_gap_of_the_insulating_spin_eV": 1.88, "with_spin_orbit": {"sizes_of_spin_moments_μB": {"Cr": 2.97, "Pa": {"from": 0.71, "to": 0.84}}, "net_spin_moment_μB_per_formula_unit": 11.18}, "without_it_on_the_same_k_points": {"sizes_of_spin_moments_μB": {"Cr": 2.94, "Pa": {"from": 0.81, "to": 0.95}}, "net_spin_moment_μB_per_formula_unit": 12.0}, "list_of_orders": [{"order": "parallel spins", "energy_meV_per_magnetic_atom": 0}, {"order": "spins opposed in none of the Cr–Pa3 pairs at 3.96 Å, 1/4 of the Pa2–Pa3 pairs at 4.01 Å, none of the Cr–Pa2 pairs at 4.27 Å, 1/4 at 4.87 Å, none of the Cr–Pa1 pairs at 5.02 Å and none of the Pa1–Pa2 pairs at 5.40 Å", "energy_meV_per_magnetic_atom": 12.0}, {"order": "spins opposed in none of the Cr–Pa3 pairs at 3.96 Å, none of the Pa2–Pa3 pairs at 4.01 Å, all of the Cr–Pa2 pairs at 4.27 Å, none at 4.87 Å, none of the Cr–Pa1 pairs at 5.02 Å and all of the Pa1–Pa2 pairs at 5.40 Å", "energy_meV_per_magnetic_atom": 21}, {"order": "Cr opposed to Pa (spins opposed in all of the Cr–Pa3 pairs at 3.96 Å, none of the Pa2–Pa3 pairs at 4.01 Å, all of the Cr–Pa2 pairs at 4.27 Å, all at 4.87 Å, all of the Cr–Pa1 pairs at 5.02 Å and none of the Pa1–Pa2 pairs at 5.40 Å)", "energy_meV_per_magnetic_atom": 21}]}, "ground_state": {"method": "r²SCAN", "program": "dft", "energy_above_hull_meV_per_atom": 0}, "notes_on_the_results": {"notes": ["By their coarse meshes of k-points, the list's energies can be several meV off.", "The pairs that S bridges at over 140° are Cr–S–Pa at 5.02 Å (154°); and Pa–S–Pa at 5.40 to 5.91 Å (150 to 180°).", "This is the lowest state found from 15 collinear starts. The list's distances and energies, per Cr or Pa atom, are from rougher runs with fewer k-points, on the structure relaxed from parallel spins. With the two compared states relaxed and with the full k-points, the best other state of short period, with Cr opposed to Pa, lies 15.0 meV per Cr or Pa atom higher. An order that turns over less often, as with two layers up and two down, or unevenly, as with one spin in four, lies closer to parallel spins, at +10.4 meV per Cr or Pa atom with the full k-points, but isn't counted as the best other state. The list leaves out further states, from +23 up.", "It is a half-metal, with its gap in the minority spin. r²SCAN puts the filled 5f levels of protactinium too high and the empty ones too low, which can close a gap, and then makes its magnetic order and spin polarisation unreliable.", "Spin–orbit coupling takes the ground state's density of states at the Fermi level from 0.47 to 0.70 per eV per atom. So large a change may come from a sharp peak, and is then unreliable."]}}